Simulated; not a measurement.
{"formula": "YAl3N4", "space_group": "Cm", "property": "a dopant's or impurity's charge states, levels and formation energy", "of": {"defect": "Ce on Y's site"}, "series": ["Guests on Y's site in YAl3N4 (Cm)", "Ce on Y's site in different crystals"], "results": {"r²SCAN": {"method": {"name": "r²SCAN supercell at one k-point, searched from several starting structures in PBEsol, corrected for its size, and set against HSE06's band edges, with the energies of the states that are stable or nearly so from a larger supercell of 144 atoms", "program": "VASP 6.6.1 for the supercells and the alignment of the band edges, and our DFT code for the host's permittivities, gap in HSE06 and competing phases, with our own scripts for the search, the relaxations and the size correction", "known_error": "Levels of a 4f shell weren't checked against measurement. In r²SCAN, Eu's lay 1.1 and 2.9 eV nearer the valence band, in two crystals, than an empirical model of spectra puts them. Formation energies were checked only for 8 interstitial 3d metals in Si, and were 0.43 eV (16%) from measured ones on average, and mostly too low.", "formation_energies": "They are VASP's, all lowered by 0.01 eV, which is our DFT code's difference from it on single points at a charge of +1, each with its own elements. That is because VASP's PAW files here are lighter."}, "values": {"host_band_gap_in_HSE06_eV": 3.71, "stable_charges": [1, 0], "transition_levels": [{"charges": "+1/0", "above_valence_band_eV": 2.49, "below_conduction_band_eV": 1.22}], "formation_energy_with_fermi_level_at_valence_band_top_eV": {"+1": -1.72, "0": 0.78, "-1": 4.92}, "formation_energy_with_fermi_level_in_mid_gap_eV": 0.14, "growth_for_these_energies": {"favours_the_defect": "most", "chemical_potentials_from_elements_at_0_K_eV": {"Ce": -2.37, "Y": -2.89}, "in_equilibrium_with": ["the phases into which the crystal would decompose, in its place", "solid CeN from the Materials Project", "solid YN from the Materials Project"]}, "unpaired_electrons": {"+1": 0, "0": 1}, "capture_of_a_carrier": {"charge_before": 0, "captures": "hole", "zero_phonon_line_eV": 2.49, "relaxation_energy_eV": 0.47, "mean_phonon_energy_meV": 83, "huang_rhys_factor": 5.6, "classical_barrier_to_nonradiative_capture_eV": 2.19, "emission_peak_if_radiative_eV": 2.03, "emission_width_at_300_K_eV": 0.48}}, "bader_charges": {"method": "Bader's partition of r²SCAN's density in our DFT code, on VASP's structures and spins, in units of e. They are usually much smaller than formal charges.", "by_the_cell's_charge": {"+1": {"guest": 1.98, "atom_that_it_replaces": 1.93, "nearest_neighbours": [{"element": "N", "count": 4, "mean_charge": -2.12, "in_the_perfect_crystal": -2.27}]}, "0": {"guest": 1.75, "atom_that_it_replaces": 1.93, "nearest_neighbours": [{"element": "N", "count": 4, "mean_charge": -2.21, "in_the_perfect_crystal": -2.27}]}}}, "second_code": {"method": "Our DFT code repeated the stable states in r²SCAN as single points on VASP's structures and spins, with its own PAW files and its own energies of the elements. It then searched each for a lower electronic state, with the spin free and the atoms held. The structures, the band edges, any change in a larger supercell and any hydrogen-like estimate are taken from the first calculation, so those aren't checked.", "levels_above_valence_band": {"(+1/0)": {"VASP_eV": 2.49, "dft_eV": 2.51, "difference_as_percent_of_the_gap": 0.4}}, "formation_energy_from_the_elements_in_mid_gap": {"VASP_eV": 0.67, "dft_eV": 0.66, "difference_as_percent": -2.1}, "search_by_charge": {"+1": "It found no state more than 0.05 eV lower.", "0": "It found no state more than 0.05 eV lower."}}, "g0w0": {"method": "Our DFT code ran G₀W₀ from r²SCAN, without spin–orbit coupling, on the host's own cell, with a k-mesh of 4×3×4, and on the defect's closed shells, with the supercell's 72 sites and one k-point. A closed shell's quasiparticle gives the level with the atoms held, and our own code corrects that for the cell's size, taking its charge as a point. VASP's energy of the relaxation that follows is added where an electron leaves, and subtracted where one arrives. A level that takes several electrons at once is the mean of its steps. These levels weren't converged in the cell's size or checked against measurements, and a d or f level can depend strongly on the functional from which G₀W₀ starts.", "host's_gap_eV": 4.09, "levels": {"(+1/0)": {"r²SCAN's_level_as_percent_of_HSE06's_gap": 67, "doubt": "Our DFT code warned of this quasiparticle, or it mixes several of r²SCAN's orbitals.", "G₀W₀'s_level_above_its_valence_band_eV": 2.58, "as_percent_of_its_gap": 63, "steps": [{"from_charge": 1, "to_charge": 0, "G₀W₀'s_level_with_the_atoms_held_eV": 3.02, "r²SCAN's_relaxation_energy_eV": 0.44}]}}}}, "HSE06": {"method": {"name": "HSE06 supercell at one k-point, with the atoms relaxed from where r²SCAN left them after a search in PBEsol, and corrected for its size, with r²SCAN's changes of energy in a larger supercell of 144 atoms", "program": "Our DFT code, after the semilocal runs in VASP 6.6.1, with our own scripts for the search, the relaxations and the size correction", "known_error": "Levels of a 4f shell weren't checked against measurement. In r²SCAN, Eu's lay 1.1 and 2.9 eV nearer the valence band, in two crystals, than an empirical model of spectra puts them."}, "values": {"host_band_gap_eV": 3.73, "stable_charges": [1, 0], "transition_levels": [{"charges": "+1/0", "above_valence_band_eV": 2.28, "below_conduction_band_eV": 1.45}], "capture_of_a_carrier": {"charge_before": 0, "captures": "hole", "zero_phonon_line_eV": 2.28, "relaxation_energy_eV": 0.59, "mean_phonon_energy_meV": 86, "huang_rhys_factor": 6.8, "classical_barrier_to_nonradiative_capture_eV": 1.22, "emission_peak_if_radiative_eV": 1.69, "emission_width_at_300_K_eV": 0.55}}}, "DD-RSH-CAM": {"method": {"name": "DD-RSH-CAM supercell at one k-point, with the atoms relaxed from where r²SCAN left them after a search in PBEsol, and corrected for its size, with r²SCAN's changes of energy in a larger supercell of 144 atoms", "program": "Our DFT code, after the semilocal runs in VASP 6.6.1, with our own scripts for the search, the relaxations and the size correction", "known_error": "Levels of a 4f shell weren't checked against measurement. In r²SCAN, Eu's lay 1.1 and 2.9 eV nearer the valence band, in two crystals, than an empirical model of spectra puts them."}, "values": {"host_band_gap_eV": 4.26, "stable_charges": [1, 0], "transition_levels": [{"charges": "+1/0", "above_valence_band_eV": 2.92, "below_conduction_band_eV": 1.34}], "capture_of_a_carrier": {"charge_before": 0, "captures": "hole", "zero_phonon_line_eV": 2.92, "relaxation_energy_eV": 0.82, "mean_phonon_energy_meV": 85, "huang_rhys_factor": 9.6, "classical_barrier_to_nonradiative_capture_eV": 1.35, "emission_peak_if_radiative_eV": 2.1, "emission_width_at_300_K_eV": 0.64}}}}, "agreement": "The functionals r²SCAN, HSE06 and DD-RSH-CAM agree that this defect can turn positive (a donor level), and that it is stable at a charge of +1 and 0. A level counts here however deep it is, and needn't dope the crystal. The one level that can be compared is (+1/0): r²SCAN, HSE06 and DD-RSH-CAM put it 67%, 61% and 69% of the way up their gaps, and differ by 8% of the gap. These results aren't independent: the hybrids start from r²SCAN's structures and spins, or from each other's, and try no other charge, and r²SCAN takes HSE06's band edges.", "formation_energy_from_the_elements_in_mid_gap": {"about": "The guest comes from its element at 0 K, and any atom that it replaces returns to its own, so no compound limits their chemical potentials. The Fermi level is in the middle of HSE06's gap, and each method has its own lowest charge there. The elements have r²SCAN's structures and magnetic orders in each method, but for weak moments and moves worth under 0.05 eV, and any change that r²SCAN found in a larger supercell is added in each. Unless it's noted otherwise, the r²SCAN and rev-vdW-DF2 values are VASP's, shifted by our DFT code's difference from it on single points in r²SCAN. The HSE06 value comes from the same code and supercells as its levels, with no dispersion forces. The rev-vdW-DF2 value comes from single points in VASP on r²SCAN's structures and spins, at each charge within 0.5 eV of the lowest in r²SCAN. HSE06's and rev-vdW-DF2's formation energies haven't been checked against measurements. HSE06's value rests on elemental Ce and Y, and a hybrid is poorly suited to a metal with partly filled d bands.", "r²SCAN": {"program": "VASP, shifted towards our DFT code", "charge": 1, "energy_eV": 0.66}, "HSE06": {"program": "our DFT code", "charge": 1, "energy_eV": 0.2, "by_charge_with_fermi_level_at_valence_band_top_eV": {"+1": -1.66, "0": 0.61}}, "rev-vdW-DF2": {"program": "VASP, shifted towards our DFT code", "charge": 1, "energy_eV": 0.89}, "agreement": {"on_the_sign": "they agree", "spread_eV": 0.69, "spread_as_percent_of_the_mean_size": 118}}, "explaining_quantities": {"about": "These are for the first supercell, and the charges that came out stable, except those whose energy is only an estimate. Each functional relaxes from the last one's structure, and stops once it's predicted to gain under 8 meV more (16 in r²SCAN, after its first step), so distances may be a few hundredths of an Å off its own minimum, or still the last one's. One k-point can split bonds that should be equal, by as much as 6% for a soft centre in a narrow gap, and so a splitting of that size doesn't show a real distortion. A guest's move off its site may be false too. Orbitals are Kohn–Sham ones at the supercell's one k-point, which misses the band edges, and count from that functional's own valence-band top with no correction for the cell's charge, so they aren't transition levels. The nearest atoms needn't all be bonded.", "host_band_edges_on_r²SCAN's_structure_with_the_mean_potentials_aligned": {"r²SCAN": {"valence_band_top_eV": 0.0, "conduction_band_bottom_eV": 2.99}, "HSE06": {"valence_band_top_eV": -0.67, "conduction_band_bottom_eV": 3.04}}, "host_static_permittivity_in_r²SCAN_principal_values": [9.7, 9.8, 11.6], "r²SCAN": {"moments_and_shares": "within VASP's atomic spheres", "nearest_atoms_of_the_replaced_atom_Å": {"N": [2.13, 2.13, 2.2, 2.21]}, "by_charge": {"+1": {"no_atom_moved_in_this_functional": true, "nearest_atoms_Å": {"N": [2.11, 2.11, 2.21, 2.23]}, "guest_off_its_site_Å": 0.02, "largest_move_of_a_host_atom_Å": 0.04, "the_cell's_moment_μB": 0, "highest_filled_orbital": {"eV": -0.04, "percent_on_the_guest": 5}, "lowest_empty_orbital": {"eV": 1.65, "percent_on_the_guest": 99}}, "0": {"nearest_atoms_Å": {"N": [2.17, 2.18, 2.28, 2.29]}, "guest_off_its_site_Å": 0.03, "largest_move_of_a_host_atom_Å": 0.09, "the_cell's_moment_μB": 1, "moment_on_the_guest_μB": 0.75, "highest_filled_orbital": {"eV": 2.36, "percent_on_the_guest": 87}, "lowest_empty_orbital": {"eV": 3.15, "percent_on_the_guest": 96}}}}, "HSE06": {"moments_and_shares": "Hirshfeld's and Voronoi's, in our DFT code", "nearest_atoms_of_the_replaced_atom_Å": {"N": [2.12, 2.12, 2.19, 2.21]}, "by_charge": {"+1": {"nearest_atoms_Å": {"N": [2.09, 2.09, 2.2, 2.21]}, "guest_off_its_site_Å": 0.02, "largest_move_of_a_host_atom_Å": 0.04, "the_cell's_moment_μB": 0, "highest_filled_orbital": {"eV": -0.04, "percent_on_the_guest": 3}, "lowest_empty_orbital": {"eV": 3.11, "percent_on_the_guest": 70}}, "0": {"nearest_atoms_Å": {"N": [2.17, 2.17, 2.27, 2.29]}, "guest_off_its_site_Å": 0.03, "largest_move_of_a_host_atom_Å": 0.09, "the_cell's_moment_μB": 1, "moment_on_the_guest_μB": 0.86, "highest_filled_orbital": {"eV": 2.06, "percent_on_the_guest": 76}, "lowest_empty_orbital": {"eV": 4.45, "percent_on_the_guest": 6}}}}, "DD-RSH-CAM": {"moments_and_shares": "Hirshfeld's and Voronoi's, in our DFT code", "nearest_atoms_of_the_replaced_atom_Å": {"N": [2.12, 2.12, 2.19, 2.21]}, "by_charge": {"+1": {"nearest_atoms_Å": {"N": [2.09, 2.09, 2.19, 2.21]}, "guest_off_its_site_Å": 0.01, "largest_move_of_a_host_atom_Å": 0.04, "the_cell's_moment_μB": 0, "highest_filled_orbital": {"eV": -0.07, "percent_on_the_guest": 2}, "lowest_empty_orbital": {"eV": 4.46, "percent_on_the_guest": 44}}, "0": {"nearest_atoms_Å": {"N": [2.19, 2.19, 2.29, 2.3]}, "guest_off_its_site_Å": 0.03, "largest_move_of_a_host_atom_Å": 0.11, "the_cell's_moment_μB": 1, "moment_on_the_guest_μB": 0.95, "highest_filled_orbital": {"eV": 1.2, "percent_on_the_guest": 83}, "lowest_empty_orbital": {"eV": 5.09, "percent_on_the_guest": 3}}}}}, "structure": {"host": {"relaxed_in": "r²SCAN", "relaxed_by": "our DFT code", "cell": {"a": 11.845, "b": 3.271, "c": 5.736, "beta": 118.34}, "sites": [["Y", "2a", 0, 0, 0], ["Al", "2a", 0.2359, 0, 0.8852], ["Al", "2a", 0.4979, 0, 0.4855], ["Al", "2a", 0.7508, 0, 0.414], ["N", "2a", 0.053, 0, 0.6809], ["N", "2a", 0.3036, 0, 0.2896], ["N", "2a", 0.5731, 0, 0.2669], ["N", "2a", 0.7878, 0, 0.784]], "starting_structure": "an ordered model of a disordered alloy, made by putting other elements into a structure from the Materials Project or the Crystallography Open Database and relaxing it with the learned potential PET-OMat"}, "defect_in_r²SCAN": {"supercell_vectors_Å": [[0.0, -9.812, 0.0], [9.133, 0.0, 5.029], [-8.634, -4.906, 5.067]], "the_16_nearest_atoms_from_the_guest_by_charge_Å": {"+1": [["N", 0.15, -1.61, 1.36], ["N", 0.15, 1.62, 1.35], ["N", 1.49, 0.0, -1.63], ["N", -1.94, 0.01, -1.11], ["N", 2.78, 0.01, 1.43], ["Al", 3.13, 0.01, -0.61], ["Al", 1.88, -1.64, 2.1], ["Al", -1.37, 1.64, 2.46], ["Al", -1.37, -1.64, 2.46], ["Al", 1.88, 1.65, 2.09], ["Y", 0.0, -3.27, 0.0], ["Y", 0.0, 3.27, -0.01], ["Al", -1.37, 0.01, -3.0], ["Al", -2.84, -1.64, -0.59], ["Al", -2.84, 1.66, -0.59], ["Al", 1.37, -1.65, -2.63]], "0": [["N", 0.18, -1.66, 1.39], ["N", 0.18, 1.67, 1.39], ["N", 1.56, 0.0, -1.66], ["N", -1.99, 0.0, -1.14], ["N", 2.83, 0.0, 1.45], ["Al", 3.15, 0.0, -0.6], ["Al", -1.33, -1.64, 2.47], ["Al", -1.32, 1.65, 2.47], ["Y", 0.02, -3.26, -0.02], ["Y", 0.02, 3.26, -0.02], ["Al", 1.89, -1.64, 2.1], ["Al", 1.89, 1.65, 2.1], ["Al", -1.36, 0.0, -2.99], ["Al", -2.82, -1.64, -0.6], ["Al", -2.82, 1.65, -0.6], ["Al", 1.4, -1.64, -2.62]]}}}, "notes": {"on all the methods": ["Charges from +1 to −3 were calculated, in a supercell of 72 atoms whose images lie 9.8 Å apart. There, at one mean-value k-point, away from Γ, VASP relaxed 39 defect structures with PBEsol, and then, with r²SCAN, the best at each charge that the defect held. A relaxation stops, often at its first step in the second functional, once it is predicted to gain under 4 meV more in the first or 8 meV in the second (16 after its first step), and that gain is counted. One that runs out of steps may have up to 50 meV left. The size correction (after Kumagai and Oba) uses a static permittivity of 9.7 to 11.6 by axis. Of the structures in PBEsol, 12 began from random distortions, at charges of +1, 0 and −1. Where PBEsol left other forms near the best there, the lowest few were relaxed in r²SCAN too. That stage found no clearly lower state that is counted.", "Only the nearest neighbours are listed, so longer bonds may be left out.", "Every value leaves out spin–orbit coupling, which in r²SCAN hardly changes the host's gap.", "The host was relaxed with its symmetry kept. On a coarser k-mesh that both codes took, VASP's gap with the supercell's PAW files differs from our DFT code's in HSE06 by −0.021 eV (−0.6%), and in DD-RSH-CAM by −0.032 eV (−0.8%).", "DD-RSH-CAM's share of exact exchange comes from the electronic permittivity in r²SCAN, and wasn't made self-consistent. Fitted to the screening in the random-phase approximation on r²SCAN's bands, its inverse range is 1.39 Å⁻¹.", "The search can still miss a lower structure. In 91 settled defects of a random sample, twelve further random starting structures at each charge that they held lowered the least energy at some Fermi level by over 0.1 eV in 11, in r²SCAN's first supercell. The median of those falls was 0.4 eV (17% of the gap), and the largest 1.9 eV. Counting unstable charges too, 27 of 424 states fell by over 0.1 eV. This record's values include no such further random structures.", "To scale any error here, 0.1 eV is 2.7% of this crystal's gap in HSE06. The tests and other runs of ours that the methods' notes cite mostly used earlier builds of the programs."], "on r²SCAN": ["Aligned by the mean electrostatic potential, HSE06's valence-band top lies 0.67 eV below r²SCAN's, and its conduction-band bottom 0.05 eV above r²SCAN's, whose gap is 2.99 eV with the supercell's settings. Unless it is said below, a deep level stays put while those edges move, so its depth changes by that edge's shift.", "With r²SCAN, VASP also relaxed the states that are stable or nearly so in a larger supercell, of 144 atoms whose images lie 12.4 Å apart, and corrected them likewise. That changed their energies by −0.01 eV at +1 and −0.01 eV at 0. The results include those changes, while the structures and the relaxation that follows a capture are the first cell's. Any other charge takes the change of the nearest one that was repeated. Counting from the valence-band top, the first cell alone gave (+1/0) at 2.49 eV.", "No negative state was found to be stable in the gap (though the crossing (0/−1) lies only 0.43 eV inside the conduction band).", "At a charge of +1, it has 4 N at 2.11 to 2.23 Å, where Y had 4 N at 2.12 to 2.21 Å. At a charge of 0, with one unpaired electron and 83% of the atoms' spin on one Ce, it has 4 N at 2.17 to 2.29 Å, where Y had 4 N at 2.12 to 2.21 Å.", "These energies put the crystal 276 meV per atom above its competing phases of other formulas, so it is taken as level with them, which narrows the chemical potentials' range or fixes them.", "At a charge of 0 the defect can capture a hole from the valence-band top, which frees 2.49 eV. The atoms then move, by 0.8 amu^½ Å in mass-weighted distance, and give 0.47 eV to phonons, so the emission peaks at 2.03 eV. Of that relaxation, 0.20 eV is the correction for the cell's size, mostly for the ions' polarisation beyond it. The motion and its forces are only those within the cell. By the forces that set off that motion, the phonons' mean energy is 83 meV, and so the Huang–Rhys factor is 5.6. That makes the band 0.46 eV wide at half its height in the cold, and 0.48 eV at 300 K. The two states' parabolas cross 2.2 eV up, which is the classical barrier to capture without light. Any error in HSE06's gap passes into these energies. Stiff modes rule the phonons' mean energy, so the Huang–Rhys factor is a lower bound. This isn't the light of a transition within Ce's own d or f shells, which wasn't calculated. The hole is taken from its band's edge, though by this method it first traps itself in this crystal, by perhaps 0.18 eV, which would lower the zero-phonon line by as much. In our tests of an earlier version of this method in GaN, emission peaks were 0.15 to 0.9 eV too low, or 4 to 26% of its gap.", "Where Ce has a partly filled d or f shell, its levels are less sure, since r²SCAN misplaces such a shell. Spin–orbit coupling is left out, though it is strong in the f shell of Ce.", "With the Fermi level at the valence-band top, the formation energy is 9.72 eV at a charge of −2 and 14.55 eV at −3. By these runs those charges are never stable, and in a larger cell the defect may not keep them.", "N₂ is taken as no richer than at 1000 K and 1 bar, and all else is at 0 K. With the Fermi level less than 1.72 eV above the valence-band top its energy is below zero, so it would form until it had pushed the Fermi level back. No growth is in equilibrium with so unstable a crystal. ", "HSE06 often makes so wide a gap too narrow, by a few tenths of an eV or, in the widest, by over 2 eV, so levels may lie further from one edge or both than is given, and one just inside the true gap may be missed. The edges' error also passes into the formation energies of charged states, and of those with a shallow or localised carrier.", "The chemical potentials rest on energies at 0 K in r²SCAN, by our DFT code, of the elements, the host and any competing phases, each relaxed within its symmetry and searched for lower magnetic states in small cells. Those phases were picked from lists of known and predicted crystals by earlier calculations and learned potentials' estimates, so one may have been missed. Unmeasured cells that seem to be only the host with a little of the guest weren't counted.", "The formation energy depends only on the difference between the two chemical potentials, and other pairs may give the same."], "on HSE06": ["Our DFT code then relaxed the perfect cell and six of the defect's structures in HSE06, on the same lattice. The perfect cell's atoms moved by up to 0.01 Å, which gained 0.02 eV, and the defect's structures were given the same moves beforehand. The valence-band top and the gap of 3.73 eV are HSE06's by our DFT code for the crystal's own cell, whose atoms were relaxed likewise, but on a k-mesh and with its symmetry kept. That widened the gap by 0.02 eV.", "At each structure's end our DFT code searched for a lower electronic state, with the net spin free. The atoms were held in that search, so it can miss a state that is lower only once they have moved. For the states that count it found none more than 0.03 eV lower.", "With r²SCAN, VASP also relaxed the states that are stable or nearly so in a larger supercell, of 144 atoms whose images lie 12.4 Å apart, and corrected them likewise. That changed their energies by −0.01 eV at +1 and −0.01 eV at 0. HSE06 wasn't run in that cell, and its energies at those charges are given the same changes. Any other charge takes the change of the nearest one that was repeated.", "As the Fermi level rises through the gap, the defect's charge goes from +1 to 0. (+1/0) lies 2.28 eV above the valence-band top and 1.45 eV below the conduction-band bottom. No negative state was found to be stable in the gap.", "Counting from the valence-band top, the study from r²SCAN's energies, in HSE06's gap of 3.71 eV on r²SCAN's structure, has (+1/0) at 2.49 eV.", "At a charge of +1, it has 4 N at 2.09 to 2.21 Å, where Y had 4 N at 2.12 to 2.21 Å. At a charge of 0, with one unpaired electron and 82% of the atoms' spin on one Ce, it has 4 N at 2.17 to 2.29 Å, where Y had 4 N at 2.12 to 2.21 Å.", "The defect's own relaxation in HSE06 gained 0.01 eV at +1, 0.01 eV at 0, 0.06 eV at −1, 0.03 eV at −2 and 0.06 eV at −3.", "At a charge of 0 the defect can capture a hole from the valence-band top, which frees 2.28 eV. The atoms then move, by 0.8 amu^½ Å in mass-weighted distance, and give 0.59 eV to phonons, so the emission peaks at 1.69 eV. Of that relaxation, 0.21 eV is the correction for the cell's size, mostly for the ions' polarisation beyond it. The motion and its forces are only those within the cell. By the forces that set off that motion, the phonons' mean energy is 86 meV, and so the Huang–Rhys factor is 6.8. That makes the band 0.53 eV wide at half its height in the cold, and 0.55 eV at 300 K. The two states' parabolas cross 1.2 eV up, which is the classical barrier to capture without light. Any error in HSE06's gap passes into these energies. Stiff modes rule the phonons' mean energy, so the Huang–Rhys factor is a lower bound. This isn't the light of a transition within Ce's own d or f shells, which wasn't calculated. This hybrid's light, as it's calculated here, wasn't checked against measurement.", "Where Ce has a partly filled d or f shell, its levels are less sure, since its starting structures and spins come from semilocal functionals, and a hybrid too can misplace such a shell. Spin–orbit coupling is left out, though it is strong in the f shell of Ce.", "HSE06 often makes so wide a gap too narrow, by a few tenths of an eV or, in the widest, by over 2 eV, so levels may lie further from one edge or both than is given, and one just inside the true gap may be missed."], "on DD-RSH-CAM": ["Our DFT code then relaxed the perfect cell and six of the defect's structures in DD-RSH-CAM, on the same lattice. The perfect cell's atoms moved by up to 0.01 Å, which gained 0.03 eV, and the defect's structures were given the same moves beforehand. The valence-band top and the gap of 4.26 eV are DD-RSH-CAM's by our DFT code for the crystal's own cell, whose atoms were relaxed likewise, but on a k-mesh and with its symmetry kept. That widened the gap by 0.04 eV. DD-RSH-CAM's share of exact exchange falls from 100% at short range to 20% at long range, which is the inverse of the crystal's electronic permittivity, and is half way between at 0.3 Å.", "At each structure's end our DFT code searched for a lower electronic state, with the net spin free. The atoms were held in that search, so it can miss a state that is lower only once they have moved. For the states that count it found none more than 0.03 eV lower.", "With r²SCAN, VASP also relaxed the states that are stable or nearly so in a larger supercell, of 144 atoms whose images lie 12.4 Å apart, and corrected them likewise. That changed their energies by −0.01 eV at +1 and −0.01 eV at 0. DD-RSH-CAM wasn't run in that cell, and its energies at those charges are given the same changes. Any other charge takes the change of the nearest one that was repeated.", "As the Fermi level rises through the gap, the defect's charge goes from +1 to 0. (+1/0) lies 2.92 eV above the valence-band top and 1.34 eV below the conduction-band bottom. No negative state was found to be stable in the gap.", "Counting from the valence-band top, the study from r²SCAN's energies, in HSE06's gap of 3.7 eV, has (+1/0) at 2.49 eV. That puts (+1/0) 1.22 eV below HSE06's conduction-band bottom.", "At a charge of +1, it has 4 N at 2.09 to 2.21 Å, where Y had 4 N at 2.12 to 2.21 Å. At a charge of 0, with one unpaired electron and 90% of the atoms' spin on one Ce, it has 4 N at 2.19 to 2.30 Å, where Y had 4 N at 2.12 to 2.21 Å.", "The defect's own relaxation in DD-RSH-CAM gained 0.02 eV at +1, 0.02 eV at 0, 0.06 eV at −1, 0.07 eV at −2 and 0.08 eV at −3.", "At a charge of 0 the defect can capture a hole from the valence-band top, which frees 2.92 eV. The atoms then move, by 1.0 amu^½ Å in mass-weighted distance, and give 0.82 eV to phonons, so the emission peaks at 2.10 eV. Of that relaxation, 0.22 eV is the correction for the cell's size, mostly for the ions' polarisation beyond it. The motion and its forces are only those within the cell. By the forces that set off that motion, the phonons' mean energy is 85 meV, and so the Huang–Rhys factor is 9.6. That makes the band 0.62 eV wide at half its height in the cold, and 0.64 eV at 300 K. The two states' parabolas cross 1.4 eV up, which is the classical barrier to capture without light. Any error in DD-RSH-CAM's gap passes into these energies. Stiff modes rule the phonons' mean energy, so the Huang–Rhys factor is a lower bound. This isn't the light of a transition within Ce's own d or f shells, which wasn't calculated. This hybrid's light, as it's calculated here, wasn't checked against measurement.", "Where Ce has a partly filled d or f shell, its levels are less sure, since its starting structures and spins come from semilocal functionals, and a hybrid too can misplace such a shell. Spin–orbit coupling is left out, though it is strong in the f shell of Ce."]}, "run_times": ["HSE06 single point, with a search for lower states, in our DFT code, 2 runs (72 atoms): 175 to 524 s each on 8 vCPUs (AMD EPYC, Intel Xeon).", "HSE06 relaxation, with a search for lower states, in our DFT code, 7 runs (72 atoms): 117 to 3,137 s each on 8 vCPUs (AMD EPYC, Intel Xeon).", "HSE06 band edges of the host in our DFT code (8 atoms): 15 s on 16 vCPUs (AMD EPYC).", "HSE06 relaxation of the host's own cell in our DFT code (8 atoms): 34 s on 8 vCPUs (AMD EPYC).", "HSE06 band edges of the host in our DFT code (8 atoms): 35 s on 8 vCPUs (Intel Xeon).", "DD-RSH-CAM single point, with a search for lower states, in our DFT code, 2 runs (72 atoms): 261 to 373 s each on 8 vCPUs (AMD EPYC, Intel Xeon).", "DD-RSH-CAM relaxation, with a search for lower states, in our DFT code, 7 runs (72 atoms): 179 to 7,412 s each on 8 vCPUs (AMD EPYC, Intel Xeon).", "DD-RSH-CAM band edges of the host in our DFT code (8 atoms): 25 s on 16 vCPUs (AMD EPYC).", "DD-RSH-CAM relaxation of the host's own cell in our DFT code (8 atoms): 42 s on 8 vCPUs (AMD EPYC).", "DD-RSH-CAM band edges of the host in our DFT code (8 atoms): 39 s on 8 vCPUs (AMD EPYC).", "HSE06 single point of a reference in our DFT code, 2 runs (1 to 2 atoms): 41 to 66 s each on 8 vCPUs (AMD EPYC, Intel Xeon).", "r²SCAN single point, with a search for lower states, in our DFT code, 3 runs (72 atoms): 29 to 167 s each on 8 vCPUs (AMD EPYC, Intel Xeon).", "r²SCAN single point of a reference in our DFT code, 2 runs (1 to 2 atoms): 9 to 10 s each on 8 vCPUs (AMD EPYC, Intel Xeon).", "G₀W₀ of the host in our DFT code (8 atoms): 34 s on 16 vCPUs (Intel Xeon).", "G₀W₀ of a doped supercell in our DFT code (72 atoms): 59 s on 16 vCPUs (AMD EPYC)."]}